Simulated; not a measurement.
{"step": "WF6* + Zn* → WF5* + ZnF*", "face": "W(110)", "about": "Part of a network of reactions for the thermal atomic layer deposition of W on itself. The slab was cut from the crystal at rev-vdW-DF2's lattice (a = 3.172 Å), and is 6.7 Å thick, with its lowest 50% of atoms held. In rev-vdW-DF2's tests of this slab with Cl, CO and an adatom, a finer k-mesh than the energies' moved an energy of adsorption by up to 0.04 eV (2.1%), a wider cell (where the site was the same) by 0.010 eV (0.5%), and more held layers by 0.02 eV (0.8%), where the percentages are of those energies' mean size.", "method": "Plane-wave PAW DFT in our DFT code. rev-vdW-DF2 made the structures and vibrations, from starts that learned potentials proposed, and r²SCAN+rVV10, optB88-vdW and RPBE are single points on those structures. optB88-vdW is close kin to rev-vdW-DF2, so their agreement shows little, and RPBE has no dispersion, so it binds large fragments too weakly. A star marks what is adsorbed. Each fragment is alone in its cell on a clean face, where a film that grows is crowded and rough. Energies are electronic, with no zero-point energy unless they say so. The slab is W64, with its lowest 32 atoms held, in a cell of 1.14 nm² by 25 Å, with a dipole correction. Its k-mesh is 3×3 for structures and 3×3 for energies, which are extrapolated from a Gaussian smearing of 0.2 eV. Each energy had a search for lower electronic states. rev-vdW-DF2's also tested for a magnet, and the other methods have spin only where it found one. Wavenumbers are with the slab held still, so by the reduced mass the stretch of a bond to one of its atoms is too low, by up to about half where that atom is much the lighter. Reactants and products are each at their lowest found, and apart, from runs that aren't among those timed here. For a metal complex that any cycle doses, a whole silane, H2, O2, O3 and N2O, that is only among the forms in which it lands from the gas. Atoms count as bonded within 1.22 times the sum of their covalent radii plus 0.1 Å, and hollows of different stacking aren't told apart.", "search": "The learned potential PET-MAD began 36 scans and 80 guesses with the bonds half made, and refined the lowest. Another learned potential climbed from 32 copies of the lowest tops. DFT tried 1 of the lowest paths, and a lower one may exist. Moves between sites and conformers are taken to be faster than the step. One calculator jumped between all these structures, which is the likely cause of any warning on its trajectory's energy.", "known_errors": ["Against 15 barriers of small molecules on Ru, Rh, Ir and NiAl, derived from measurements (three are those of functionals that match molecular beams, one of them RPBE), the mean absolute error was 0.41 eV (46% of the mean size) in rev-vdW-DF2, 0.50 (55%) in r²SCAN+rVV10, 0.35 (39%) in optB88-vdW and 0.16 (18%) in RPBE. On average rev-vdW-DF2 put the 7 from the gas 0.56 eV (77%) too low, the 5 splittings on the surface 0.29 eV (31%) too low and the 3 recombinations 0.28 eV (22%) too high. In rev-vdW-DF2, 29 differences between them of over 0.2 eV (0.87 on average) were 58% off, and 86% had the right sign. So rev-vdW-DF2 missed our pass mark (0.2 eV and 25%, with differences under 50% off and 85% right in sign). RPBE met it. Trends between faces are barely tested. No measured case had a halogen, a precursor or a large ligand, or was on Mo or a silicide.", "In all 26 whole reactions that were checked against tabulated enthalpies (of metal halides, carbonyls and RuO₄), all four methods put the way from the gaseous precursor to the film too far uphill, by a mean 1.6 to 1.9 eV a molecule (47% to 57% of the mean size). Their spread doesn't show this error, and how it's shared among the steps is unknown.", "A random 162 steps were searched again on PET-MAD alone, about three times as hard and from another seed. In rev-vdW-DF2 its top was over 0.1 eV lower (about 14% of a typical barrier) in 24, and that much higher in 11. Only 10 of the lower ones were converged saddles that lead to the products, and those were at most 0.5 eV lower.", "As a test of the program alone, VASP made r²SCAN+rVV10 single points on the same structures for 1099 steps of smaller fragments without spin. Its barriers differed from our DFT code's by a mean 0.004 eV (0.6% of their mean size), and by at most 0.03."], "outcome": "On the lowest proposed path DFT couldn't converge this step's saddle, so the barrier is only an estimate, which may be too high or too low. The top is no stationary point: DFT relaxed it with its reacting coordinates held where PET-MAD's path was highest, and with springs on any other bond within the adsorbate that was about to part. ", "reaction_energy_eV": {"rev-vdW-DF2": -1.72, "r²SCAN+rVV10": -1.86, "optB88-vdW": -1.61, "RPBE": -1.29, "range": "0.57 eV, 35% of their mean size (0.25 eV without RPBE)", "signs": "agree"}, "in_rev-vdW-DF2": {"apart": {"WF6*": "F to 1 W (×3)", "Zn*": "Zn to 4 W", "WF5*": "W to 4 W; F to 1 W (×4)", "ZnF*": "Zn to 4 W; F to 1 W"}, "at_the_top": {"bonds_to_the_slab_Å": {"W1–W(s)": [2.75, 3.29, 3.3], "F4–W(s)": [2.08], "F6–W(s)": [2.08], "Zn8–W(s)": [2.67, 2.67, 2.9, 3.13]}, "own_bonds_Å": {"W1–F2": 1.86, "W1–F3": 1.92, "W1–F4": 2.11, "W1–F5": 2.54, "W1–F6": 2.1, "W1–F7": 1.85, "W1–Zn8": 3.11, "F5–Zn8": 1.82}, "bader_charge_e": -1.01, "bader_charges_e": {"W1": 2.37, "F2": -0.59, "F3": -0.57, "F4": -0.68, "F5": -0.67, "F6": -0.68, "F7": -0.59, "Zn8": 0.4}, "work_function_eV": {"clean": 5.02, "with_it": 6.13}, "d_band_centre_of_the_bonded_atoms_when_clean_eV": 0.0, "largest_move_of_a_slab_atom_Å": 0.12, "wavenumbers_cm-1": "146i 23i 29 60 70 77 80 103 136 155 181 218 227 252 272 326 353 372 420 435 551 567 633 638", "structure_Å": "W1 0.00 0.00 2.69; F2 -1.44 -1.05 3.22; F3 0.91 -0.66 4.25; F4 0.58 -1.95 2.13; F5 -1.88 1.34 3.75; F6 2.03 0.07 2.13; F7 0.52 1.70 3.21; Zn8 -2.50 1.74 2.10; W(s) 0.10 -2.05 0.11; W(s) -0.78 0.53 0.11; W(s) 1.94 0.56 0.10; W(s) -3.57 0.51 -0.02; W(s) -4.44 3.12 0.06; W(s) -1.69 3.16 -0.02"}}, "notes": ["WF6* is taken as it lands from the gas, with no full bond from its W to the slab. A form with one may be much lower, and may be the one in which it lands on another face.", "Past the top further bonds part, to give WF4* + ZnF* + F*, so the path doesn't end at the equation's products, and any backward rate follows only from detailed balance.", "In r²SCAN+rVV10 the top lies below the reactants or the products, so the barrier is only the rise to the higher of those."], "run_times": ["a search for a fragment's poses with the learned potential PET-MAD (71 atoms): 492 s on 16 vCPUs (AMD EPYC).", "a search for a step's saddles with the learned potential PET-MAD (72 atoms): 1,049 s on 16 vCPUs (Intel Xeon).", "rev-vdW-DF2 search for a saddle and its ends in our DFT code, with the learned potential PET-MAD choosing the steps (72 atoms): 25,029 s on 16 vCPUs (Intel Xeon).", "rev-vdW-DF2 relaxation of a slab in our DFT code (64 atoms): 78 s on 16 vCPUs (Intel Xeon).", "rev-vdW-DF2 single point on a slab in our DFT code, with a search for lower electronic states, 3 runs (64 to 72 atoms): 122 to 322 s each on 16 vCPUs (AMD EPYC, Intel Xeon).", "r²SCAN+rVV10 single point on a slab in our DFT code, with a search for lower electronic states, 2 runs (64 to 72 atoms): 151 to 456 s each on 16 vCPUs (AMD EPYC, Intel Xeon).", "optB88-vdW single point on a slab in our DFT code, with a search for lower electronic states, 2 runs (64 to 72 atoms): 45 to 96 s each on 16 vCPUs (AMD EPYC, Intel Xeon).", "RPBE single point on a slab in our DFT code, with a search for lower electronic states, 2 runs (64 to 72 atoms): 29 to 39 s each on 16 vCPUs (AMD EPYC).", "searches for saddles and their ends with a learned potential, and not DFT (72 atoms): 28 s on one shared H100.", "rev-vdW-DF2 force constants of an adsorbate by finite differences in our DFT code, 2 runs (72 atoms): 570 to 661 s each on 16 vCPUs (AMD EPYC)."]}